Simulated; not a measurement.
{"formula": "Ho2NiSn6", "space_group": "Cmmm", "property": "electron–phonon coupling and superconductivity", "method": {"name": "Harmonic phonons and their coupling to the electrons by linear response in r²SCAN, without spin–orbit coupling, and then the isotropic Eliashberg equations, with an assumed μ* of 0.13, the conventional value (arXiv:cond-mat/9604124), which we take at the phonons' root mean square energy", "program": "our DFT code", "known_error": "In our tests on 39 superconductors it gave 0.3 to 5.5 times the measured transition temperature, and typically 1.3 times, on 20 its λ was typically 1.5 times the value inferred from experiment, and a few metals that hardly superconduct, or don't, got transitions of up to 12 K, but no crystal in those tests has 4f moments."}, "notes": ["The mesh of phonons stands for a supercell 13 Å wide. The electrons' smearing of 0.4 eV, with which the phonons were calculated, can hide a weak charge-density wave. For the sums over the Fermi surface, the phonons and their coupling were interpolated onto a much denser mesh.", "The 4f moments of Ho, which would break the pairs and could remove any transition, are left out.", "A transition temperature of zero means that none was found down to 0.1 K.", "The remaining notes are on the crystal's structure and ground state.", "Ho is calculated as trivalent, with its 4f electrons held in the core, so their moment and levels are left out. Its PAW file is pslibrary's, regenerated with an added f projector that was set by agreement with VASP.", "The ground state's values with spin–orbit coupling are our DFT code's without it, plus the changes that VASP finds in r²SCAN, since our DFT code can't add it with our PAW files that hold 4f electrons in the core."], "caution": "Some of these results are doubtful; see the notes after them.", "values": {"electron_phonon_coupling_lambda": 0.31, "lambda_by_the_element_that_moves": {"Ho": 0.07, "Ni": 0.02, "Sn": 0.22}, "three_lowest_branches_share_of_lambda_percent": 14, "most_strongly_coupled_share_of_the_zone_that_gives_half_of_lambda_percent": 41, "superconducting_temperature_without_4f_moments_K": 0.0, "superconducting_temperature_at_other_mu_star_without_4f_moments_K": {"0.10": 0, "0.16": 0}, "superconducting_temperature_anisotropic_without_4f_moments_K": 0.0, "sommerfeld_coefficient_with_phonon_enhancement_mJ_per_K2_per_mol_of_formula_units": 8.6, "states_of_both_spins_at_fermi_level_per_eV_per_atom": 0.31, "plasma_energy_eV": 4.6, "root_mean_square_fermi_speed_1e6_m_per_s": 0.79, "coupling_weighted_logarithmic_mean_phonon_energy_meV": 12, "coupling_weighted_root_mean_square_phonon_energy_meV": 14, "lambda_times_mean_square_phonon_energy_meV2": 58, "phonon_energy_below_which_half_of_lambda_lies_meV": 13, "highest_phonon_energy_meV": 25}, "structure": {"cell": {"a": 4.317, "b": 22.728, "c": 4.376}, "sites": [["Ho", "4i", 0, 0.1758, 0], ["Ni", "2c", 0.5, 0, 0.5], ["Sn", "4i", 0, 0.4316, 0], ["Sn", "4j", 0, 0.0693, 0.5], ["Sn", "4j", 0, 0.2937, 0.5]], "relaxed_in": "r²SCAN", "starting_structure": "a calculated one from the Open Quantum Materials Database"}, "ground_state": {"method": "r²SCAN", "program": "our DFT code", "energy_above_hull_meV_per_atom": 0, "magnetic_order_without_4f_moments": "none"}, "notes_on_the_results": {"notes": ["With an eighth of the points on the mesh for the Fermi surface, λ comes out 2% lower. The full mesh's density of states is within 3% of the converged one. The phonons' own mesh wasn't refined. The phonons were calculated directly at none of the wavevectors that would double the primitive cell, so an instability there could be missed.", "The remaining notes are on the crystal's structure and ground state.", "Learned potentials relaxed some other structures of this formula and put them higher, and DFT didn't calculate them, so one may still be lower."]}, "run_times": {"this_property": ["Our DFT code, r²SCAN single point, 2 runs (9 atoms): 13 s (60 k-points) and 51 s (480 k-points) on 4 vCPUs (Intel Xeon).", "Our DFT code, r²SCAN relaxation (9 atoms, 243 k-points, 3 steps): 12 s on 16 vCPUs (Intel Xeon).", "Our DFT code, r²SCAN DFPT electron–phonon coupling with its ground state, Boltzmann resistivity and Eliashberg equations (9 atoms, 243 k-points, 9-point q-mesh, 4,608-point fine k- and q-mesh): 69 min on 60 vCPUs (Intel Xeon).", "Together these used 69 vCPU-hours."]}}